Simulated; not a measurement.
{"fragment": "Ru(acac)2", "formula": "RuC10H14O4", "covered_by": "Al*, 12 in the cell, or 7.4 a nm²", "abbreviations": {"acac": "acetylacetonate, C5H7O2"}, "face": "RuAl(100)", "about": "Part of a network of reactions for the thermal atomic layer deposition of RuAl on itself. The slab was cut from the crystal at rev-vdW-DF2's lattice (a = 2.993 Å), and is 8.8 Å thick, with its lowest 57% of atoms held and Al outermost. In rev-vdW-DF2 it had the lowest surface energy of 8 endings of 5 low-index faces that aren't polar, each in its smallest cell, at chemical potentials midway between those of the film's equilibria with its two neighbouring solids. In rev-vdW-DF2's tests of this slab with Cl, CO and an adatom, a finer k-mesh than the energies' moved an energy of adsorption by up to 0.02 eV (0.9%), a wider cell (where the site was the same) by 0.02 eV (0.9%), and more held layers by 0.02 eV (1.2%), where the percentages are of those energies' mean size.", "method": "Plane-wave PAW DFT in our DFT code. rev-vdW-DF2 made the structures and vibrations, from starts that learned potentials proposed, and r²SCAN+rVV10, optB88-vdW and RPBE are single points on those structures. optB88-vdW is close kin to rev-vdW-DF2, so their agreement shows little. RPBE has no dispersion, so it binds large fragments too weakly, to the slab and to each other. A star marks what is adsorbed. Energies are electronic, with no zero-point energy unless they say so. PET-MAD ran with D3 dispersion. The slab is Al72Ru54, with its lowest 72 atoms held, in a cell of 1.61 nm² by 30 Å, with a dipole correction. Its k-mesh is 2×2 shifted for structures and 3×3 for energies, which are extrapolated from a Gaussian smearing of 0.2 eV. Each energy had a search for lower electronic states. rev-vdW-DF2's also tested for a magnet, and the other methods have spin only where it found one. In a bond or a structure the slab's atoms are marked (s) and the layer's (l), and z is from the slab's highest atom under the layer alone. Atoms count as bonded within 1.22 times the sum of their covalent radii plus 0.1 Å, and hollows of different stacking aren't told apart. Wavenumbers are with the slab held still, so by the reduced mass the stretch of a bond to one of its atoms is too low, by up to about half where that atom is much the lighter. The layer is held still too, so the stretch of a heavy atom's bond to one of its light atoms can be several times too low. The layer serves as the surface. Its atoms stay near their places in the lowest arrangement found in which all touch the slab, and none of the slab's moves by over about 1.8 Å. Each energy is taken against that layer alone. Whatever the equation names is added to the whole layer. Whether such a layer would form, or last at a process's temperature, isn't tested here.", "the_layer_alone_in_rev-vdW-DF2": {"copies_by_their_bonds": {"Al to 4 Al and 1 Ru": 12}, "contacts_of_bonding_length_between_copies": {"Al–Al": 18}}, "known_errors": ["Against 9 binding energies of H, O and small molecules on Ru, Rh and Ir, derived from measurements, the mean absolute error was 0.33 eV (29% of the mean size) in rev-vdW-DF2, 0.49 (43%) in r²SCAN+rVV10, 0.33 (29%) in optB88-vdW and 0.29 (25%) in RPBE. In rev-vdW-DF2, all of them were too strong. RPBE's error is mostly that of NH₃ and two alkanes, which it binds too weakly or not at all. In rev-vdW-DF2, 7 differences between them of over 0.2 eV (0.61 on average) were 25% off, and 100% had the right sign. So rev-vdW-DF2 missed our pass mark (0.2 eV and 25%, with differences under 50% off and 85% right in sign). Trends between faces are barely tested. No measured case had a halogen, a precursor or a large ligand, or was on Mo or a compound.", "In all 26 whole reactions that were checked against tabulated enthalpies (of metal halides, carbonyls and RuO₄), all four methods put the way from the gaseous precursor to the film too far uphill, by a mean 1.6 to 1.9 eV a molecule (47% to 57% of the mean size). Their spread doesn't show this error, and how it's shared among the steps is unknown.", "That check is of clean faces. Among spectators only two values were checked, water's binding among O on Ru and CO's barrier to burning among O on Rh (with 0.44 of a layer, against the measured 0.5), and the mean absolute error was 0.18 eV (20% of the mean size) in rev-vdW-DF2, 0.33 (37%) in r²SCAN+rVV10, 0.18 (21%) in optB88-vdW and 0.27 (30%) in RPBE. These are too few for a pass.", "A lower arrangement may exist. A fragment that is no step's reactant has seldom had such a start.", "Of 161 random states and tops on covered faces, a search twice as long from another seed found one lower by over 0.1 eV for 29 (18%), by 1.12 eV at most, and only a higher one for 25. It found one for 1 of the 2 that had none.", "In 14 random cases with no spin in the narrower cells, VASP's r²SCAN+rVV10 gave the saddles' heights over their two ends within 0.008 eV of this program's on average (1.0% of their mean size), and 0.04 eV at worst."], "search": "The learned potential PET-MAD relaxed 112 starts, and then 96 changes to the lowest. Another learned potential relaxed the lowest again, with more starts. DFT relaxed 4 of the proposed structures.", "reaction": "Ru(solid) + 10 CH4(g) + 4 H2O(g) → Ru(acac)2* + 17 H2(g)", "its_energy_eV": {"covered": {"rev-vdW-DF2": 6.4, "r²SCAN+rVV10": 7.44, "optB88-vdW": 5.75, "RPBE": 11.33, "range": "5.58 eV, 72% of their mean size (1.69 eV without RPBE)", "signs": "agree"}, "clean": {"rev-vdW-DF2": 6.42, "r²SCAN+rVV10": 7.77, "optB88-vdW": 5.71, "RPBE": 10.35}}, "rise_from_the_clean_face_eV": {"rev-vdW-DF2": -0.01, "r²SCAN+rVV10": -0.33, "optB88-vdW": 0.04, "RPBE": 0.98, "range": "1.31 eV, 385% of their mean size (0.37 eV without RPBE)", "signs": "differ"}, "in_rev-vdW-DF2": {"bonded": "Ru to 5 Al; C to 1 Al (×2); O to 2 Al (×2); O to 3 Al; O to 1 Al", "bonded_on_the_clean_face": "Ru to 2 Al; O to 1 Al (×4)", "bonds_to_the_slab_Å": {"Ru1–Al(s)": [2.48, 2.53, 2.72, 2.97], "Ru1–Al(l)": [2.54], "C6–Al(l)": [2.0], "O7–Al(l)": [1.83], "O7–Al(s)": [1.98], "O15–Al(l)": [1.94, 2.03], "O15–Al(s)": [1.98], "O21–Al(l)": [1.82], "C24–Al(l)": [2.42], "O29–Al(l)": [1.81, 1.9]}, "own_bonds_Å": {"C2–C6": 1.52, "C6–O7": 1.52, "Ru1–C8": 2.18, "C6–C8": 1.5, "Ru1–C10": 2.22, "C8–C10": 1.43, "C10–C11": 1.5, "C10–O15": 1.47, "C16–C20": 1.5, "C20–O21": 1.35, "C20–C22": 1.36, "Ru1–C24": 2.25, "C22–C24": 1.48, "C24–C25": 1.52, "C24–O29": 1.55}, "bader_charge_e": -6.39, "bader_charges_e": {"Ru1": -1.3, "C2": 0.01, "C6": -0.21, "O7": -1.42, "C8": -0.11, "C10": 0.2, "C11": 0.03, "O15": -1.55, "C16": 0.03, "C20": 0.55, "O21": -1.35, "C22": -0.05, "C24": 0.09, "C25": 0.03, "O29": -1.41}, "work_function_eV": {"the_layer_alone": 4.26, "with_it": 3.86}, "structure_Å": "Ru1 0.00 0.00 1.77; C2 -1.53 -3.30 4.22; H3 -0.57 -3.31 4.77; H4 -1.81 -4.35 3.99; H5 -2.31 -2.90 4.89; C6 -1.45 -2.45 2.97; O7 -0.36 -3.02 2.07; C8 -1.18 -1.00 3.30; H9 -0.79 -0.79 4.30; C10 -1.99 0.02 2.74; C11 -2.37 1.26 3.50; H12 -1.53 1.57 4.14; H13 -3.25 1.06 4.14; H14 -2.63 2.09 2.82; O15 -3.11 -0.47 1.93; C16 0.81 2.73 5.91; H17 -0.09 3.35 5.74; H18 1.63 3.42 6.15; H19 0.63 2.07 6.77; C20 1.12 1.95 4.68; O21 1.32 2.70 3.58; C22 1.21 0.59 4.63; H23 1.05 0.02 5.55; C24 1.55 -0.16 3.39; C25 1.92 -1.60 3.69; H26 2.11 -2.19 2.79; H27 1.11 -2.10 4.24; H28 2.82 -1.62 4.34; O29 2.84 0.51 2.84; Al(s) -0.32 -2.24 0.25; Al(s) -0.48 1.85 0.10; Al(s) -2.45 -0.14 0.09; Al(s) 1.65 -0.29 -0.05; Al(l) 1.74 1.83 2.04; Al(l) -2.95 -2.48 1.64; Al(l) -0.34 -4.79 1.63; Al(l) -5.01 -0.13 1.69; Al(l) 4.08 -0.25 1.76"}, "notes": ["Ru(acac)2* is bound differently on the clean face (Ru to 2 Al; O to 1 Al (×4)), so the two faces' values are of unlike states."], "run_times": ["a search for a fragment's layers with the learned potential PET-MAD (162 atoms): 1,801 s on 16 vCPUs (AMD EPYC).", "anneals by molecular dynamics, and relaxations with a learned potential, and not DFT (138 atoms): 118 s on one shared H100.", "relaxations with a learned potential, and not DFT, 2 runs (138 to 167 atoms): 2 to 58 s each on one shared H100.", "rev-vdW-DF2 relaxation of a slab in our DFT code, 8 runs (138 to 167 atoms): 104 to 666 s each on 16 vCPUs (AMD EPYC, Intel Xeon).", "rev-vdW-DF2 single point on a slab in our DFT code, with a search for lower electronic states, 4 runs (138 to 167 atoms): 49 to 550 s each on 16 vCPUs (AMD EPYC, Intel Xeon).", "a search for a fragment's poses with the learned potential PET-MAD (167 atoms): 1,867 s on 16 vCPUs (AMD EPYC).", "r²SCAN+rVV10 single point on a slab in our DFT code, with a search for lower electronic states, 2 runs (138 to 167 atoms): 270 to 455 s each on 16 vCPUs (AMD EPYC, Intel Xeon).", "optB88-vdW single point on a slab in our DFT code, with a search for lower electronic states, 2 runs (138 to 167 atoms): 114 to 127 s each on 16 vCPUs (AMD EPYC, Intel Xeon).", "RPBE single point on a slab in our DFT code, with a search for lower electronic states, 2 runs (138 to 167 atoms): 152 to 171 s each on 16 vCPUs (Intel Xeon).", "rev-vdW-DF2 force constants of an adsorbate by finite differences in our DFT code, 5 runs (167 atoms): 976 to 1,823 s each on 16 vCPUs (AMD EPYC, Intel Xeon)."]}